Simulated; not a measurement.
{"formula": "Pr8B7Cl7", "space_group": "P-1", "property": "relaxed structure and formation energy", "method": {"name": "r²SCAN", "program": "our DFT code", "known_error": "On compounds of trivalent lanthanides with 4f in the core in our tests, it missed measured volumes by 1.5% and five formation enthalpies by 0.1 eV per atom on average. Its competing phases and elements may have used any of our builds. Put on one zero, their energies agreed within 0.13 meV per atom in nine of ten, but about one magnetic run in fifty ended in another state."}, "notes": ["The hull is built from a list of measured and predicted phases of these elements, in the same method. Most of those were relaxed by a learned potential and then loosely by DFT, which in a few left the potential's cell as it was.", "A label such as Pr1 counts that element's sites, in the structure's order.", "The formation energy is relative to double hcp Pr, α-rhombohedral B and Cl₂ molecules.", "Our list of phases has no other structure of this formula, so none was compared.", "Pr is calculated as trivalent, with its 4f electrons held in the core, so their moment and levels are left out. Its PAW file is pslibrary's, regenerated with an added f projector that was set by agreement with VASP.", "Holding 4f in the core leaves false steps in formation energy from one lanthanide to the next. The energy above the hull mostly cancels these steps. A frozen 4f shell overstates the lanthanides' contraction."], "caution": "Some of these results are doubtful; see the notes after them.", "values": {"formation_energy_eV_per_atom": -1.444, "energy_above_hull_meV_per_atom": 0, "band_gap_eV": 0.0, "states_at_fermi_level_per_eV_per_atom": 0.24, "unenhanced_sommerfeld_coefficient_mJ_per_K2_per_mol_of_atoms": 0.56, "density_g_per_cm3": 5.26, "volume_Å3_per_atom": 20.83, "magnetic_order_without_4f_moments": "none", "dimensions_of_bonding": 3, "is_polar": false, "nearest_neighbours_Å": {"B–B": 1.63, "Pr–B": 2.5, "Pr–Cl": 2.89}, "neighbours": {"Pr1": "1 B at 2.66 Å, 6 Cl (5 at 2.89 to 3.02 and 1 at 3.51 Å) and 6 Pr at 3.80 to 3.91 Å", "Pr2": "8 B at 2.70 to 3.07 Å, 3 Cl (1 at 2.96 and 2 at 3.13 Å) and 7 Pr at 3.60 to 3.96 Å", "Pr3, Pr4, Pr5 and Pr6": "5 B at 2.62 to 3.00 Å, 4 Cl at 2.92 to 3.31 Å and 6 Pr at 3.66 to 3.96 Å [1 more B at 3.69 to 3.72 Å]", "Pr7": "6 B (2 at 2.71 and 4 at 2.74 Å), 3 Cl (1 at 2.96 and 2 at 3.04 Å) and 7 Pr at 3.75 to 3.90 Å", "Pr8": "1 B at 2.50 Å, 6 Cl at 2.89 to 3.35 Å and 6 Pr at 3.83 to 3.90 Å", "B1": "2 B at 1.74 Å (56° apart) and 5 Pr (1 at 2.66, 2 at 2.73 and 2 at 2.77 Å)", "B2 and B3": "3 B at 1.63 to 1.74 Å and 4 Pr at 2.64 to 2.72 Å", "B4 and B5": "3 B (1 at 1.68 and 2 at 1.90 to 1.98 Å) and 6 Pr at 2.71 to 3.07 Å", "B6": "1 B at 1.74 Å and 5 Pr (1 at 2.50, 2 at 2.62 and 2 at 2.63 Å)", "B7": "3 B (1 at 1.74 and 2 at 1.90 Å) and 6 Pr at 2.74 to 2.96 Å", "Cl1 and Cl2": "6 Pr at 3.04 to 3.25 Å", "Cl3": "4 Pr (2 at 2.89, 1 at 2.92 and 1 at 3.51 Å)", "Cl4": "5 Pr at 3.00 to 3.31 Å", "Cl5, Cl6 and Cl7": "5 Pr at 2.96 to 3.19 Å", "Cl8": "4 Pr (3 at 2.89 to 2.93 and 1 at 3.35 Å)"}, "lowest_mixture_of_other_formulas": [{"formula": "Pr3BCl3", "space_group": "I4_132", "share_of_atoms": 0.687, "formation_energy_eV_per_atom": -1.73, "structure_is_by_analogy": true}, {"formula": "PrB4", "space_group": "P4/mbm", "share_of_atoms": 0.251, "formation_energy_eV_per_atom": -0.604, "structure_is_from": "the Materials Project"}, {"formula": "Pr4B4Cl5", "space_group": "C2/m", "share_of_atoms": 0.062, "formation_energy_eV_per_atom": -1.67, "structure_is_by_analogy": true}], "energy_above_that_mixture_meV_per_atom": 0}, "measured": ["Measured at an unlisted temperature: a = 7.731 Å, b = 9.030 Å, c = 14.194 Å, α = 81.55°, β = 82.18° and γ = 64.76° (Mattausch et al., Solid State Sciences, 1999; COD 1511662). The relaxed volume is 3.8% larger. In the measured cell, the relaxed fractional coordinates put every atom within 0.08 Å of its measured place.", "Measured: volume 20.08 Å³/atom (diffraction)."], "structure": {"cell": {"a": 7.79, "b": 9.173, "c": 14.366, "alpha": 81.87, "beta": 82.15, "gamma": 64.87}, "sites": [["Pr", "2i", 0.0049, 0.2816, 0.4166], ["Pr", "2i", 0.1113, 0.2949, 0.9682], ["Pr", "2i", 0.1427, 0.8403, 0.7999], ["Pr", "2i", 0.157, 0.5811, 0.2571], ["Pr", "2i", 0.3676, 0.4184, 0.7442], ["Pr", "2i", 0.3825, 0.16, 0.2001], ["Pr", "2i", 0.3816, 0.72, 0.0341], ["Pr", "2i", 0.4916, 0.7308, 0.5749], ["B", "2i", 0.0055, 0.3719, 0.2327], ["B", "2i", 0.0972, 0.5778, 0.874], ["B", "2i", 0.1114, 0.4228, 0.1262], ["B", "2i", 0.2912, 0.4623, 0.068], ["B", "2i", 0.2875, 0.538, 0.9321], ["B", "2i", 0.4916, 0.6435, 0.7475], ["B", "2i", 0.4937, 0.579, 0.8673], ["Cl", "1a", 0, 0, 0], ["Cl", "1d", 0.5, 0, 0], ["Cl", "2i", 0.1082, 0.9739, 0.6031], ["Cl", "2i", 0.1718, 0.3594, 0.5704], ["Cl", "2i", 0.2355, 0.1338, 0.7915], ["Cl", "2i", 0.2564, 0.8805, 0.2116], ["Cl", "2i", 0.3212, 0.6332, 0.432], ["Cl", "2i", 0.3838, 0.0246, 0.3971]], "relaxed_in": "r²SCAN", "before_relaxation": {"source": "a measured one from the Crystallography Open Database", "space_group": "P-1", "cell": {"a": 7.731, "b": 9.03, "c": 14.194, "alpha": 81.55, "beta": 82.18, "gamma": 64.76}, "sites": [["Pr", "2i", 0.0076, 0.2746, 0.4203], ["Pr", "2i", 0.1117, 0.292, 0.9688], ["Pr", "2i", 0.139, 0.8421, 0.7998], ["Pr", "2i", 0.1547, 0.5804, 0.2576], ["Pr", "2i", 0.3643, 0.4196, 0.7423], ["Pr", "2i", 0.381, 0.1581, 0.1999], ["Pr", "2i", 0.3821, 0.7191, 0.0333], ["Pr", "2i", 0.4898, 0.7339, 0.5732], ["B", "2i", 0.0072, 0.3668, 0.236], ["B", "2i", 0.0936, 0.579, 0.8744], ["B", "2i", 0.1115, 0.421, 0.1268], ["B", "2i", 0.2883, 0.4635, 0.0676], ["B", "2i", 0.2906, 0.5389, 0.9316], ["B", "2i", 0.4921, 0.6447, 0.7473], ["B", "2i", 0.4937, 0.5803, 0.8667], ["Cl", "1a", 0, 0, 0], ["Cl", "1d", 0.5, 0, 0], ["Cl", "2i", 0.1055, 0.9831, 0.6022], ["Cl", "2i", 0.1725, 0.3611, 0.5712], ["Cl", "2i", 0.2353, 0.1347, 0.7911], ["Cl", "2i", 0.2584, 0.8786, 0.2114], ["Cl", "2i", 0.3214, 0.6346, 0.4304], ["Cl", "2i", 0.3898, 0.0161, 0.3977]]}}, "notes_on_the_results": {"notes": ["DFT reaches this structure both by itself and after a learned potential has taken the relaxation's first steps. No distortion of lower symmetry was looked for, except any that an order of spins or orbitals brings, so the crystal may be unstable against one.", "The states at the Fermi level are averaged over about 0.1 eV. Its bands overlap so little that this average may be what gives it most of them, so they and the Sommerfeld coefficient are only rough.", "Through its 3 to 6 Cl, each Pr shares edges with 3 to 7 Pr, and corners with 7 to 10 Pr (Pr–Cl–Pr 74 to 180°). That count leaves out B.", "The relaxed crystal is itself among the listed phases, one from the Materials Project, and the Materials Project or the COD lists a sample in its space group.", "No lower state came from starting with parallel spins. The relaxation ended with a net 0.44 μB in its cell of 44 atoms, which counts as only a trace, so the final run had no spin.", "It has no gap, as the valence and conduction bands overlap, by at least 0.17 eV."]}, "run_times": {"relaxation_and_ground_state": ["The learned potential PET-OMat, first guess at the structure, which DFT may not use (44 atoms): 16 s on 4 vCPUs (AMD EPYC).", "Our DFT code, r²SCAN single point, 6 runs (44 atoms): from 19 s (40 k-points, light settings) to 58 s (40 k-points, spin-polarised, light settings) on 16 vCPUs (AMD EPYC), summing to 4.4 min.", "Our DFT code, r²SCAN relaxation, 2 runs (44 atoms): 27 s (18 k-points, 7 steps) and 3.8 min (60 k-points, spin-polarised, 8 steps) on 16 vCPUs (AMD EPYC).", "Our DFT code, r²SCAN single point with band energies, 3 runs (44 atoms, 60 k-points): from 36 s (bands at 52 k-points) to 75 s (bands at 172 k-points) on 16 vCPUs (AMD EPYC), summing to 2.5 min.", "Together these used 3.0 vCPU-hours."]}}